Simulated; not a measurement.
{"formula": "Cs3RbAg2F9", "space_group": "P-3m1", "property": "band gap", "method": {"name": "HSE06, without phonons or spin–orbit coupling", "program": "dft", "known_error": "We have no test on such magnets, and in our tests on 44 magnetic insulators of 3d metals HSE06 missed the measured gap by 0.7 eV on average."}, "notes": ["Whether the gap is direct is judged in the zone of the magnetic cell, which is twice as large as the crystal's primitive cell and folds its bands.", "The remaining notes are on the crystal's structure and ground state.", "r²SCAN can choose the wrong magnetic order, or give one to a crystal that really has none."], "caution": "The crystal's structure or ground state is in some doubt; see the notes after the results.", "structure": {"cell": {"a": 6.437, "c": 8.108}, "sites": [["Cs", "1a", 0, 0, 0], ["Cs", "2d", "1/3", "2/3", 0.3345], ["Rb", "1b", 0, 0, 0.5], ["Ag", "2d", "1/3", "2/3", 0.8575], ["F", "3e", 0.5, 0, 0], ["F", "6i", 0.1812, 0.8188, 0.7047]], "relaxed_in": "r²SCAN", "starting_structure": "a calculated one from the Alexandria database"}, "values": {"band_gap_eV": 1.02, "gap_type": "indirect", "least_direct_gap_eV": 1.08, "sizes_of_the_largest_moments_within_atomic_spheres_μB": {"Ag": 0.76, "F": 0.2}}, "ground_state": {"method": "r²SCAN", "program": "dft", "energy_above_hull_meV_per_atom": 24, "band_gap_eV": 0.52, "magnetic_order": "antiferromagnetic"}, "notes_on_the_results": {"notes": ["The remaining notes are on the crystal's structure and ground state.", "In its magnetic order, a distortion strains the crystal by up to 2.0% and shifts atoms by up to 0.05 Å, which is averaged out in the structure that is given."]}, "run_times": {"this_property": ["HSE06 single point with band energies (30 atoms, 16 k-points, bands at 6 k-points, spin-polarised): 71 s on 32 vCPUs (Intel Xeon)."]}}